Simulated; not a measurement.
{"formula": "Be2SeS", "space_group": "I-42d", "property": "point defect", "of": {"defect": "Al on Be's site"}, "method": {"name": "HSE06 supercell at one k-point, with the atoms held where r²SCAN left them after a search in PBEsol, and corrected for its size", "program": "VASP 6.6.1, with our DFT code for the band gap and the permittivities, and pydefect 0.10.1 for the correction"}, "notes": ["Charges from +1 to −1 were calculated, in a supercell of 64 atoms whose images lie 10.0 Å apart. There, at one mean-value k-point, away from Γ, VASP relaxed eleven defect structures with PBEsol, and then, with r²SCAN, the best at each charge that the defect held. A relaxation stops, often at its first step in the second functional, once it is predicted to gain under 4 meV more in the first or 8 meV in the second, and that gain is counted. One that runs out of steps may have up to 50 meV left. The size correction (after Kumagai and Oba) uses a static permittivity of 7.3.", "Only the nearest neighbours are listed, so longer bonds may be left out.", "The remaining notes are on the crystal's structure and ground state.", "The gap in r²SCAN is typically 20 to 30% too narrow, by our tests."], "caution": "Some of these results are doubtful; see the notes after them.", "structure": {"cell": {"a": 5.015, "c": 10.022}, "sites": [["Be", "8d", 0.268, 0.25, 0.125], ["Se", "4a", 0, 0, 0], ["S", "4b", 0, 0, 0.5]], "relaxed_in": "r²SCAN", "starting_structure": "a calculated one from the Alexandria database"}, "values": {"host_band_gap_eV": 3.7, "stable_charges": [1, -1], "further_charges_may_be_stable": true, "transition_levels": [{"charges": "+1/-1", "above_valence_band_eV": 3.58, "below_conduction_band_eV": 0.12}]}, "ground_state": {"method": "r²SCAN", "program": "our DFT code", "energy_above_hull_meV_per_atom": 10, "magnetic_order": "none"}, "notes_on_the_results": {"notes": ["VASP then ran HSE06 on four of the defect's structures and on the perfect cell, with the atoms held. Those are the states that were stable in r²SCAN or might become so, and the hybrid hasn't tested any other charge. The valence-band top is the perfect cell's highest level, moved by r²SCAN's step from its k-point to the true top, and the gap of 3.7 eV is HSE06's by our DFT code.", "As the Fermi level rises through the gap, the defect's charge goes from +1 to −1. (+1/−1) lies 3.58 eV above the valence-band top and 0.12 eV below the conduction-band bottom. It takes more than one electron at once, but there the charge 0 lies 0.02 eV higher by a hydrogen-like estimate, so near that a negative U isn't shown.", "Counting from the valence-band top, the study from r²SCAN's energies, in the same gap, has (+1/0) at 3.60 eV; (0/−1) at 3.63 eV. That study's energy at a charge of 0 isn't plain r²SCAN's, whose self-interaction tends to spread a carrier. The trapped electron's energy is taken from its orbital, as calculated in the same structure without that carrier. Not all of that study's levels are settled.", "At a charge of +1, it has 2 S at 2.25 Å and 2 Se at 2.35 Å, where Be had 2 S at 2.12 Å and 2 Se at 2.22 Å. At a charge of −1, it has 2 S at 2.24 to 2.57 Å, 2 Se at 2.34 Å and 2 Be at 2.45 Å, where Be had 2 S at 2.12 Å and 2 Se at 2.22 Å, and lies 0.5 Å off the site, and 2 Be atoms have moved 0.7 to 0.8 Å towards the defect's site.", "A charge of 0 came out stable in r²SCAN, and here its energy is only an estimate, so the level that skips it may be false.", "HSE06 often makes so wide a gap too narrow, by a few tenths of an eV or, in the widest, by over 2 eV, so levels may lie further from one edge or both than is given, and one just inside the true gap may be missed."], "on_the_method": {"known_error": "Twenty donors' levels were 0.13 eV from measured ones on average, but the eight deeper than 0.1 eV were 0.3 off and the worst 1.2."}}, "run_times": {"this_property": ["Our DFT code, r²SCAN single point (8 atoms, 75 k-points): 5 s on 4 vCPUs (Intel Xeon).", "Our DFT code, HSE06 single point with band energies (8 atoms, 75 k-points, bands at 1 k-point): 10 s on 16 vCPUs (AMD EPYC).", "Our DFT code, r²SCAN single point with band energies (8 atoms, 147 k-points, bands at 4 k-points): 6 s on 4 vCPUs (Intel Xeon).", "Our DFT code, r²SCAN DFPT Γ-point phonons, permittivity and Born charges with their ground state (8 atoms, 75 k-points, further k-points of its own for the field's response): 25 s on 4 vCPUs (AMD EPYC).", "pydefect, finite-size charge corrections, 15 runs: 1 to 4 s each on 4 vCPUs, summing to 34 s.", "Its runs, timed or not, include those on the perfect crystal, and the semilocal search for the defect's structures."]}}